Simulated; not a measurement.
{"formula": "RbMnAuTe2", "space_group": "Cmme", "property": "relaxed structure and formation energy", "method": {"name": "r²SCAN+rVV10", "program": "our DFT code"}, "notes": ["A learned potential took the relaxation's first steps, and DFT finished it. No distortion of lower symmetry was looked for, except any that an order of spins or orbitals brings, so the crystal may be unstable against one.", "The values with spin–orbit coupling rest on a further run, with no atom moved and the spins started along c. All the others leave it out. In our tests on six compounds, our DFT code and VASP differed by 0.01 eV per atom on average in the coupling's effect on the formation energy.", "The hull is built from a list of measured and predicted phases of these elements, in the same method. Most of those were relaxed by a learned potential and then loosely by DFT, which in a few left the potential's cell as it was.", "In our tests the cohesive energies of 22 transition metals missed by 0.4 eV per atom on average, and a compound carries its elements' errors in proportion.", "Our list of phases has no other structure of this formula, so none was compared.", "Its gap is called direct or indirect in the zone of the magnetic cell, which is twice as large as the crystal's primitive cell and folds its bands.", "Without a U, the gap in r²SCAN+rVV10 of a compound with moments on an open d shell can be several times too narrow.", "With spin–orbit coupling a gap in r²SCAN+rVV10 is usually too narrow, so it needn't be nearer the real one than the gap without.", "r²SCAN+rVV10 can choose the wrong magnetic order, or give one to a crystal that really has none."], "caution": "Some of these results are doubtful; see the notes after them.", "structure": {"cell": {"a": 6.365, "b": 14.943, "c": 6.682}, "sites": [["Rb", "4g", 0, 0.25, 0.2778], ["Mn", "4a", 0.25, 0, 0], ["Au", "4d", 0, 0, 0.5], ["Te", "8m", 0, 0.1155, 0.7893]], "relaxed_in": "r²SCAN+rVV10", "before_relaxation": {"source": "a calculated one from the Alexandria database", "space_group": "Cmme", "cell": {"a": 6.685, "b": 15.023, "c": 6.836}, "sites": [["Rb", "4g", 0, 0.25, 0.2747], ["Mn", "4a", 0.25, 0, 0], ["Au", "4d", 0, 0, 0.5], ["Te", "8m", 0, 0.1133, 0.7913]]}}, "values": {"formation_energy_eV_per_atom": -0.687, "energy_above_hull_meV_per_atom": 20, "cohesive_energy_eV_per_atom": 3.31, "band_gap_eV": 1.82, "gap_is_direct": true, "least_direct_gap_eV": 1.82, "density_g_per_cm3": 6.19, "volume_Å3_per_atom": 31.77, "magnetic_order": "antiferromagnetic", "kind_of_order_is_decided_in_this_method": true, "net_moment_μB_per_formula_unit": 0.0, "formation_energy_with_spin_orbit_eV_per_atom": -0.67, "band_gap_with_spin_orbit_eV": 1.7, "dimensions_of_bonding": 3, "is_polar": false, "nearest_neighbours_Å": {"Au–Te": 2.59, "Mn–Te": 2.74, "Rb–Te": 3.79}, "neighbours": {"Rb": "8 Te (4 at 3.79, 2 at 3.83 and 2 at 3.96 Å) [RbTe₈ cube]", "Mn": "4 Te at 2.74 Å and 2 Mn at 3.18 Å [MnTe₄ tetrahedron, angles 102 to 118°]", "Au": "2 Te at 2.59 Å (180° apart) and 2 Au at 3.18 Å", "Te": "1 Au at 2.59 Å, 2 Mn at 2.74 Å and 4 Rb (2 at 3.79, 1 at 3.83 and 1 at 3.96 Å)"}, "shortest_distances_of_other_pairs_Å": {"Mn–Au": 3.7}, "lowest_mixture_of_other_formulas": [{"formula": "Rb2Mn3Te4", "space_group": "Ibam", "share_of_atoms": 0.6, "formation_energy_eV_per_atom": -0.913, "structure_is_from": "the Materials Project"}, {"formula": "RbAuTe2", "space_group": "P4/mbm", "share_of_atoms": 0.267, "formation_energy_eV_per_atom": -0.597, "structure_is_from": "Alexandria"}, {"formula": "Au", "share_of_atoms": 0.133}], "energy_above_that_mixture_meV_per_atom": 20}, "notes_on_the_results": {"notes": ["Through its 4 Te, Mn shares edges with 2 Mn. That count leaves out Rb and Au.", "The formation energy is relative to bcc Rb, antiferromagnetic δ-Mn (lower in r²SCAN+rVV10 than its usual form), fcc Au and trigonal Te.", "Its band edges weren't searched for again with spin–orbit coupling, so its gap with that may be too wide."], "on_the_method": {"known_error": "On compounds with a large volume per atom in our tests, it missed measured formation enthalpies by 0.06 eV per atom and volumes by 1.7% on average. Its competing phases and elements may have used any of our builds. Put on one zero, their energies agreed within 0.13 meV per atom in nine of ten, but about one magnetic run in fifty ended in another state."}}, "run_times": {"relaxation_and_ground_state": ["The learned potential PET-OMat, first guess at the structure, which DFT may not use (10 atoms): 7 s on 4 vCPUs (AMD EPYC).", "Our DFT code, r²SCAN+rVV10 single point, 12 runs (spin-polarised): from 10 s (10 atoms, 24 k-points, light settings) to 40 s (20 atoms, 12 k-points, light settings) on 4 vCPUs (Intel Xeon), summing to 3.8 min.", "Our DFT code, r²SCAN+rVV10 single point, 4 runs (spin-polarised): from 9 s (20 atoms, 18 k-points, light settings) to 34 s (20 atoms, 81 k-points) on 16 vCPUs (Intel Xeon), summing to 74 s.", "Our DFT code, r²SCAN+rVV10 relaxation, 2 runs (spin-polarised, 6 steps): 14 s (20 atoms, 16 k-points) and 16 s (10 atoms, 36 k-points) on 16 vCPUs.", "Our DFT code, r²SCAN+rVV10 single point with band energies, 4 runs (20 atoms, spin-polarised): from 19 s (12 k-points, bands at 9 k-points) to 2.2 min (81 k-points, bands at 7 k-points) on 16 vCPUs (Intel Xeon), summing to 4.2 min.", "Our DFT code, r²SCAN+rVV10+SOC single point with band energies (20 atoms, 12 k-points, bands at 9 k-points): 57 s on 16 vCPUs (Intel Xeon).", "Together these used 2.1 vCPU-hours."]}}